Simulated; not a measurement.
{"formula": "SrMgP3O2N5", "space_group": "P2_1/c", "property": "point defect", "of": {"defect": "Sr vacancy"}, "method": {"name": "DD-RSH-CAM supercell at one k-point, with the atoms held where r²SCAN left them after a search in PBEsol, and corrected for its size", "program": "VASP 6.6.1, with our DFT code for the band gap and the permittivities, and pydefect 0.10.1 for the correction"}, "notes": ["Charges from +2 to −2 were calculated, in a supercell of 96 atoms whose images lie 9.6 Å apart. There, at one mean-value k-point, away from Γ, VASP relaxed 43 defect structures with PBEsol, and then, with r²SCAN, the best at each charge that the defect held. A relaxation stops, often at its first step in the second functional, once it is predicted to gain under 4 meV more in the first or 8 meV in the second, and that gain is counted. One that runs out of steps may have up to 50 meV left. The size correction (after Kumagai and Oba) uses a static permittivity of 9.3 to 10.6 by axis.", "VASP then ran DD-RSH-CAM on four of the defect's structures and on the perfect cell, with the atoms held. Those are the states that were stable in r²SCAN or might become so, and the hybrid hasn't tested any other charge. The valence-band top is the perfect cell's highest level, moved by r²SCAN's step from its k-point to the true top, and the gap of 6.9 eV is DD-RSH-CAM's by our DFT code. DD-RSH-CAM's share of exact exchange falls from 100% at short range to 28% at long range, which is the inverse of the crystal's electronic permittivity, and is half way between at 0.3 Å.", "Only the nearest neighbours are listed, so longer bonds may be left out.", "In our tests on nine oxides of Zn, Cd or main-group metals, DD-RSH-CAM's gap was always wider than the measured one, by 0.7 eV on average. So this gap may be too wide, and levels may lie nearer one edge or both than is given.", "The remaining notes are on the crystal's structure and ground state.", "The gap in r²SCAN is typically 20 to 30% too narrow, by our tests."], "caution": "Some of these results are doubtful; see the notes after them.", "structure": {"cell": {"a": 6.942, "b": 6.622, "c": 13.954, "beta": 118.42}, "sites": [["Sr", "4e", 0.0188, 0.2457, 0.3935], ["Mg", "4e", 0.4797, 0.0065, 0.115], ["P", "4e", 0.2242, 0.2406, 0.7102], ["P", "4e", 0.2408, 0.7245, 0.9116], ["P", "4e", 0.4366, 0.5172, 0.1195], ["O", "4e", 0.2125, 0.0917, 0.1298], ["O", "4e", 0.2788, 0.55, 0.4502], ["N", "4e", 0.0142, 0.6997, 0.7992], ["N", "4e", 0.2295, 0.5822, 0.0029], ["N", "4e", 0.3243, 0.0239, 0.6971], ["N", "4e", 0.3911, 0.2046, 0.3381], ["N", "4e", 0.4478, 0.6889, 0.8898]], "relaxed_in": "r²SCAN", "starting_structure": "a calculated one from the Materials Project"}, "values": {"host_band_gap_eV": 6.94, "stable_charges": null, "transition_levels": [{"charges": "+2/-1", "above_valence_band_eV": null, "below_conduction_band_eV": null}, {"charges": "-1/-2", "above_valence_band_eV": 1.92, "below_conduction_band_eV": 5.03}]}, "ground_state": {"method": "r²SCAN", "program": "our DFT code", "energy_above_hull_meV_per_atom": 0, "magnetic_order": "none"}, "notes_on_the_results": {"notes": ["As the Fermi level rises through the gap, the defect's charge seems to go from +2 to −1, then −2. (+2/−1) isn't settled: at a charge of +1, its electron might trap itself in so polar a crystal, and no distortion that would trap it was calculated. The charge of +2 may not be stable at all, since the state at a charge of 0 may lie lower. The charge of −1 may not be stable at all, since the state at a charge of +1 may lie lower. (−1/−2) lies 1.92 eV above the valence-band top and 5.03 eV below the conduction-band bottom.", "Counting from the valence-band top, the study from r²SCAN's energies, in HSE06's gap of 5.6 eV, has (+2/−1) unsettled at 0.27 eV; (−1/−2) at 1.55 eV. That puts (−1/−2) 4.07 eV below HSE06's conduction-band bottom. That study's energy at a charge of −1 isn't plain r²SCAN's, whose self-interaction tends to spread a carrier. The trapped hole's energy is taken from its orbital, as calculated in the same structure without that carrier. Not all of that study's levels are settled.", "At a charge of −2, its 3 nearest O (at first 2.57 to 3.10 Å away) move about 0.1 Å outwards, and its 5 nearest N (at first 2.61 to 3.04 Å away) move about 0.1 Å outwards. At a charge of −1, with one unpaired electron and 58% of the atoms' spin on one N, its 3 nearest O (at first 2.57 to 3.10 Å away) move about 0.1 Å outwards, and its 5 nearest N (at first 2.61 to 3.04 Å away) move about 0.1 Å outwards. At a charge of +2, one N atom nearby moves 2.4 Å, into the empty site, and then has 1 N at 1.11 Å, while one other N atom moves 2.1 Å towards the site.", "At a charge of +2, DD-RSH-CAM leaves a force of 2.4 eV/Å, net of any in the perfect cell, on an atom, so that state might gain up to some tenths of an eV by relaxing. With self-interaction taken out, the study in r²SCAN traps a hole 1.55 eV from the valence-band top, at a charge of −1. Methods can differ by half an eV or more on such a carrier, even on one structure.", "At a charge of 0 at least one starting structure didn't settle, or rearranged the whole cell, and is left out. At a charge of 0 or above, the vacancy's holes can bond the anions around it in many ways. So further starting structures brought those anions together, or moved one towards the empty site. The most promising new structures, if any, were also relaxed in r²SCAN, and count where it finds them clearly lower. A still lower one isn't ruled out.", "These further numbers aren't settled. By DD-RSH-CAM's own states, at +2, −1 and −2, (+2/−1) lies 1.20 eV above the valence-band top."], "on_the_method": {"known_error": "This sort of defect wasn't checked systematically, but donors' levels deeper than 0.1 eV were 0.4 eV from measured ones on average, and anion vacancies' 0.2 eV."}}, "run_times": {"this_property": ["Our DFT code, r²SCAN DFPT permittivity and Born charges with their ground state (48 atoms, 18 k-points, further k-points of its own for the field's response): 35 s on 16 vCPUs (AMD EPYC).", "Our DFT code, RPA@r²SCAN dielectric matrix at one q-point with its ground state (48 atoms, 2 k-points, 2,354 empty bands, 100 eV screening cutoff): 2.7 min on 16 vCPUs (Intel Xeon).", "Our DFT code, DD-RSH-CAM single point (48 atoms, 8 k-points): 3.3 min on 16 vCPUs (Intel Xeon).", "Our DFT code, DD-RSH-CAM's screened stand-in single point with band energies (48 atoms, 8 k-points, bands at 1 k-point): 2.8 min on 16 vCPUs (Intel Xeon).", "Our DFT code, r²SCAN single point (48 atoms, 18 k-points): 12 s on 16 vCPUs (Intel Xeon).", "Our DFT code, HSE06 single point with band energies (48 atoms, 8 k-points, bands at 1 k-point): 92 s on 16 vCPUs (AMD EPYC).", "Our DFT code, r²SCAN single point with band energies (48 atoms, 36 k-points, bands at 4 k-points): 18 s on 16 vCPUs (Intel Xeon).", "Our DFT code, r²SCAN DFPT Γ-point phonons, permittivity and Born charges with their ground state (48 atoms, 18 k-points, further k-points of its own for the field's response): 2.3 min on 16 vCPUs (AMD EPYC).", "pydefect, finite-size charge corrections, 39 runs: 2 to 6 s each on 4 vCPUs (AMD EPYC), summing to 98 s.", "Its runs, timed or not, include those on the perfect crystal, and the semilocal search for the defect's structures."]}}